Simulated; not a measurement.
{"formula": "Cs3KPb4", "space_group": "Cmcm", "property": "relaxed structure and formation energy", "method": {"name": "r²SCAN", "program": "our DFT code", "known_error": "On alloys and other crystals with few anions or none in our tests, it missed measured formation enthalpies by 0.05 eV per atom and volumes by 1.5% on average. Its competing phases and elements may have used any of our builds. Put on one zero, their energies agreed within 0.13 meV per atom in nine of ten, but about one magnetic run in fifty ended in another state."}, "notes": ["A learned potential took the relaxation's first steps, and DFT finished it. No distortion of lower symmetry was looked for, except any that an order of spins or orbitals brings, so the crystal may be unstable against one.", "The values with spin–orbit coupling rest on a further run, with no atom moved. All the others leave it out. In our tests on six compounds, our DFT code and VASP differed by 0.01 eV per atom on average in the coupling's effect on the formation energy.", "The hull is built from a list of measured and predicted phases of these elements, in the same method. Most of those were relaxed by a learned potential and then loosely by DFT, which in a few left the potential's cell as it was.", "Without spin–orbit coupling, which lowers free atoms of Tl, Pb, Bi and Po, the cohesive energy is too high.", "A label such as Cs1 counts that element's sites, in the structure's order.", "The formation energy is relative to bcc Cs, bcc K and fcc Pb.", "Our list of phases has no other structure of this formula, so none was compared."], "caution": "Some of these results are doubtful; see the notes after them.", "values": {"formation_energy_eV_per_atom": -0.373, "energy_above_hull_meV_per_atom": 23, "cohesive_energy_eV_per_atom": 2.14, "band_gap_eV": 0.6, "gap_is_direct": false, "least_direct_gap_eV": 0.82, "density_g_per_cm3": 5.35, "volume_Å3_per_atom": 49.13, "magnetic_order": "none", "formation_energy_with_spin_orbit_eV_per_atom": -0.399, "band_gap_with_spin_orbit_eV": 0.57, "least_direct_gap_with_spin_orbit_eV": 0.71, "dimensions_of_bonding": 3, "is_polar": false, "nearest_neighbours_Å": {"Pb–Pb": 3.07, "K–Pb": 3.54, "Cs–Pb": 3.87}, "neighbours": {"Cs1": "8 Pb (2 at 4.11, 4 at 4.25 and 2 at 4.41 Å), 6 Cs (2 at 4.43 and 4 at 4.95 Å) and 2 K at 5.29 Å", "Cs2": "7 Pb at 3.87 to 4.44 Å, 2 K at 4.27 Å and 5 Cs at 4.28 to 4.95 Å", "K": "6 Pb (4 at 3.54 and 2 at 3.58 Å) and 6 Cs (4 at 4.27 and 2 at 5.29 Å)", "Pb1": "3 Pb (1 at 3.07 and 2 at 3.11 Å), 1 K at 3.58 Å and 6 Cs at 3.87 to 4.41 Å", "Pb2": "3 Pb (2 at 3.11 and 1 at 3.30 Å), 2 K at 3.54 Å and 5 Cs (1 at 4.11, 2 at 4.17 and 2 at 4.44 Å) [1 more Pb at 4.09 Å]"}, "lowest_mixture_of_other_formulas": [{"formula": "CsPb", "space_group": "I4_1/acd", "share_of_atoms": 0.75, "formation_energy_eV_per_atom": -0.406, "structure_is_by_analogy": true}, {"formula": "KPb", "space_group": "I4_1/acd", "share_of_atoms": 0.25, "formation_energy_eV_per_atom": -0.368, "structure_is_from": "the Materials Project"}], "energy_above_that_mixture_meV_per_atom": 23}, "structure": {"cell": {"a": 7.393, "b": 18.333, "c": 11.598}, "sites": [["Cs", "4c", 0, 0.2415, 0.25], ["Cs", "8f", 0, 0.3882, 0.5538], ["K", "4a", 0, 0, 0], ["Pb", "8f", 0, 0.1808, 0.6176], ["Pb", "8g", 0.2233, 0.9361, 0.25]], "relaxed_in": "r²SCAN", "before_relaxation": {"source": "a guess, made by putting other elements into another crystal's structure, and relaxing or resizing it with learned potentials", "space_group": "Cmcm", "cell": {"a": 7.259, "b": 18.515, "c": 11.6}, "sites": [["Cs", "4c", 0, 0.2363, 0.25], ["Cs", "8f", 0, 0.3861, 0.5551], ["K", "4a", 0, 0, 0], ["Pb", "8f", 0, 0.1784, 0.6171], ["Pb", "8g", 0.2314, 0.937, 0.25]]}}, "notes_on_the_results": {"notes": ["With a gap as narrow as this crystal's, r²SCAN can put the wrong valley lowest, as it does in Ge.", "The relaxed crystal is itself among the listed phases, one built by analogy with a form of Cs₃NaPb₄.", "No moments survive from a start with parallel spins.", "The band gap is indirect, from the zone-boundary point k = (0.5, 0.5, 0) to a point near k = (0, 1, 0.42). The least direct gap lies at a point near k = (0.51, 0.23, 0). Here k is in the reciprocal axes of the conventional cell.", "Spin–orbit coupling narrows the gap in r²SCAN little, if at all. In our tests on such compounds of Pb, Bi or Po, that gap was typically 20 to 30% narrower than HSE06's, which may itself be too wide."]}, "run_times": {"relaxation_and_ground_state": ["The learned potential PET-MAD, first guess at the structure, which DFT may not use (16 atoms): 9 s on 4 vCPUs (AMD EPYC).", "Our DFT code, r²SCAN single point, 2 runs (16 atoms): 18 s (24 k-points) and 51 s (16 k-points, spin-polarised) on 4 vCPUs (Intel Xeon).", "Our DFT code, r²SCAN relaxation, 2 runs (16 atoms): 15 s (24 k-points, 6 steps) and 15 s (48 k-points, 2 steps) on 16 vCPUs (Intel Xeon).", "Our DFT code, r²SCAN single point with band energies, 4 runs (16 atoms, 45 k-points): from 17 s (bands at 25 k-points) to 28 s (bands at 48 k-points) on 16 vCPUs (Intel Xeon), summing to 83 s.", "Our DFT code, r²SCAN+SOC single point with band energies (16 atoms, 24 k-points, bands at 13 k-points): 40 s on 16 vCPUs (Intel Xeon).", "Together these used 46 vCPU-minutes."]}}